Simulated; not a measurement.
{"formula": "MnScF7", "space_group": "P2_1", "property": "relaxed structure and formation energy", "method": {"name": "r²SCAN+U (U = 1.7 eV on Mn)", "program": "dft", "known_error": "On oxides and halides with a U in our tests, it missed measured formation enthalpies by 0.03 eV per atom and volumes by 1% on average. Its competing phases and elements may have used one too. Put on one zero, their energies agreed within 0.13 meV per atom in nine of ten, but about one magnetic run in fifty ended in another state."}, "notes": ["A learned potential took the relaxation's first steps, and DFT finished it. No distortion of lower symmetry was looked for, except any that an order of spins or orbitals brings, so the crystal may be unstable against one.", "The hull is built from a list of measured and predicted phases of these elements, in the same method. Most of those were relaxed by a learned potential and then loosely by DFT, which in a few left the potential's cell as it was.", "The energies of the metals with a U, and of O₂, F₂ and Cl₂, each have a shift that is fitted to measured formation enthalpies.", "In our tests on fluorides of Cr and Co, the method favoured the metal's higher valence by about 0.2 eV per metal atom, which bears on the energy above the hull.", "A label such as F1 counts that element's sites, in the structure's order.", "The formation energy is relative to Mn's fitted energy, hcp Sc (ferromagnetic in r²SCAN, unlike the real metal; the moments lower that metal by about 40 meV per Sc atom) and F₂'s fitted energy.", "Our list of phases has no other structure of this formula, so none was compared.", "Its gap is called direct or indirect in the zone of the magnetic cell, which is twice as large as the crystal's primitive cell and folds its bands.", "In our tests on five chlorides and bromides, the gap in r²SCAN with a U was up to 1.5 eV too narrow. We have tested no fluoride, whose gap may be several eV too narrow.", "r²SCAN+U can choose the wrong magnetic order, or give one to a crystal that really has none."], "structure": {"cell": {"a": 5.523, "b": 5.192, "c": 7.9, "beta": 107.87}, "sites": [["Mn", "2a", 0.1562, 0, 0.2721], ["Sc", "2a", 0.3765, 0.0069, 0.7981], ["F", "2a", 0.0812, 0.9878, 0.0411], ["F", "2a", 0.036, 0.214, 0.731], ["F", "2a", 0.1217, 0.6986, 0.7435], ["F", "2a", 0.2297, 0.001, 0.5146], ["F", "2a", 0.3514, 0.2863, 0.2848], ["F", "2a", 0.432, 0.7968, 0.2992], ["F", "2a", 0.4687, 0.2759, 0.9921]], "relaxed_in": "r²SCAN+U (U = 1.7 eV on Mn)", "before_relaxation": {"source": "a guess, made by putting other elements into another crystal's structure, and relaxing or resizing it with learned potentials", "space_group": "P2_1", "cell": {"a": 5.633, "b": 5.227, "c": 8.041, "beta": 110.12}, "sites": [["Mn", "2a", 0.1366, 0, 0.2679], ["Sc", "2a", 0.3944, 0.0001, 0.7942], ["F", "2a", 0.0276, 0.9996, 0.0366], ["F", "2a", 0.0809, 0.2459, 0.7257], ["F", "2a", 0.0974, 0.7366, 0.727], ["F", "2a", 0.2514, 0.0001, 0.5113], ["F", "2a", 0.3613, 0.255, 0.2785], ["F", "2a", 0.3774, 0.763, 0.2779], ["F", "2a", 0.4921, 0.2503, 0.9999]]}}, "values": {"formation_energy_eV_per_atom": -3.272, "energy_above_hull_meV_per_atom": 0, "band_gap_eV": 3.08, "gap_is_direct": false, "least_direct_gap_eV": 3.09, "density_g_per_cm3": 3.59, "volume_Å3_per_atom": 11.98, "magnetic_order": "antiferromagnetic", "kind_of_order_is_decided_in_this_method": true, "net_moment_μB_per_formula_unit": 0.0, "dimensions_of_bonding": 3, "is_polar": true, "nearest_neighbours_Å": {"Mn–F": 1.74, "Sc–F": 2.01}, "neighbours": {"Mn": "6 F at 1.74 to 1.83 Å [MnF₆ octahedron]", "Sc": "7 F at 2.01 to 2.15 Å [1 more F at 2.88 Å]", "F1": "1 Mn at 1.74 Å", "F2, F3, F4, F5 and F6": "1 Mn at 1.81 to 1.83 Å and 1 Sc at 2.09 to 2.15 Å (Mn–F–Sc 150 to 171°)", "F7": "2 Sc at 2.01 and 2.02 Å (169° apart)"}, "shortest_distances_of_other_pairs_Å": {"Mn–Sc": 3.79}, "lowest_mixture_of_other_formulas": [{"formula": "MnF4", "space_group": "I4_1/a", "share_of_atoms": 0.556, "formation_energy_eV_per_atom": -2.434, "structure_is_from": "the Materials Project"}, {"formula": "ScF3", "space_group": "Pm-3m", "share_of_atoms": 0.444, "formation_energy_eV_per_atom": -4.272, "structure_is_from": "the Materials Project"}], "energy_above_that_mixture_meV_per_atom": -22}, "notes_on_the_results": {"notes": ["The lowest orders that were compared lie within 1 meV per magnetic atom of each other, so in this method the crystal would order only below about 10 K, if at all, unless other pairs of spins couple more strongly.", "Through its 6 F, Mn shares corners with 5 Sc. Through its 7 F, Sc shares corners with 5 Mn and 2 Sc.", "Occupations of the d shells' natural orbitals, out of 1 for each spin, with U = 1.7 eV on Mn: Mn, majority 0.99 × 3, 0.40, 0.37 and minority 0.30, 0.27, 0.15 × 2, 0.12."]}, "run_times": {"relaxation_and_ground_state": ["The learned potential PET-OMat, first guess at the structure, which DFT may not use (18 atoms): 10 s on 4 vCPUs (AMD EPYC).", "r²SCAN+U single point, 9 runs (18 atoms): from 14 s (30 k-points, spin-polarised, light settings) to 28 s (48 k-points, spin-polarised) on 4 vCPUs (AMD EPYC), summing to 2.8 min.", "r²SCAN+U single point, 11 runs (spin-polarised): from 13 s (36 atoms, 18 k-points, light settings) to 65 s (36 atoms, 100 k-points) on 16 vCPUs (AMD EPYC), summing to 4.0 min.", "r²SCAN+U relaxation (18 atoms, 48 k-points, spin-polarised, 9 steps): 30 s on 16 vCPUs (AMD EPYC).", "r²SCAN+U single point with band energies, 2 runs (36 atoms, 100 k-points, spin-polarised): 87 s (bands at 26 k-points) and 98 s (bands at 58 k-points) on 16 vCPUs (AMD EPYC).", "Together these used 2.2 vCPU-hours."]}}